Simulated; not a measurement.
{"material": "amorphous Zn₅₅In₄₅ oxide", "family": "amorphous oxide semiconductors", "design": {"base": "Zn", "second": "In", "second_percent": 45, "third": null, "third_percent": 0, "fourth": null, "fourth_percent": 0}, "nominal_atomic_percent": {"In": 20.22, "O": 55.06, "Zn": 24.72}, "method": "One cell of this glass, which learned potentials quenched from the melt and DFT then relaxed. One cell's values scatter about the glass's. Springs kept the hot anions from pairing. So fast a quench leaves more disorder than a real glass has, and the composition may really crystallise or unmix. VASP then calculated the cells in r²SCAN+rVV10 at one k-point, without spin. A cell counts as relaxed if no force is over 0.15 eV/Å. A learned potential proposes how the ions follow a strain or a field, and directions in which it slides are pinned. That can leave one cell's modulus a fifth too high. The moduli are Voigt's averages, an upper bound. Neighbours are counted within 1.32 times the cation's usual distance to its three nearest anions, and their means are over the cations. The mean bond length averages each kind of bond's median. The formation energy is from the elements' crystals and molecules, whose runs had their own cutoff and k-meshes, with no correction. The electrons' responses are plain r²SCAN's. ε∞ is from our DFT code, by perturbation theory on a 3×3×3 mesh, with the cells as VASP had relaxed them. The ions' part of κ is VASP's, with Born charges from a finite field at one k-point. The spectrum is VASP's, of independent electrons on a 3×3×3 mesh, with the empty bands raised by HSE06's shift. Tauc's line is fitted where α is 30,000 to 200,000 per cm, and no gap is given where it ends well below the cells' lowest transitions. The index is at 633 nm, from our DFT code's ε∞, with that spectrum's dispersion.", "check_against_measurements": {"summary": "Against measurements on dense films and bulk glasses of oxides and oxynitrides, this method's mean error, and its root-mean-square error in a change, were: density 1% low and 5% (45 cases); Young's modulus 18% low and 21% (29 cases); index 1% high and 3% (34 cases); dielectric constant κ 3% low and 37% (76 cases); Tauc gap 13% low and 23% (31 cases, and 1 with no value). Over amorphous materials of all sorts, they were 1% high and 2% for 50 bond lengths, and 1% high and 13% for 53 coordination numbers. No formation energy or thermal conductivity was compared. Those cases had ε∞ from VASP's finite field at one k-point, so the index and κ with our DFT code's ε∞ haven't been compared with measurements.", "properties": {"density": {"bar": "met", "least_change_taken_as_resolved": "12%"}, "Young's modulus": {"bar": "missed, with an error in a change of 21% (23% among films), against a bar of 11% and 64% for predicting no change", "least_change_taken_as_resolved": "26%"}, "refractive index": {"bar": "missed, with an error in a change of 4.1% among films, against a bar of 3.5% and 19% for predicting no change", "least_change_taken_as_resolved": "7%"}, "dielectric constant κ": {"bar": "missed, with an error in a change of 37% (45% among films), against a bar of 15% and 90% for predicting no change", "least_change_taken_as_resolved": "57%"}, "mean bond length": {"bar": "missed, with an error in a change of 2.7% among films, against a bar of 2% and 22% for predicting no change", "least_change_taken_as_resolved": "4%"}, "mean coordination number": {"bar": "missed, with an error in a change of 13% (15% among films), against a bar of 10% and 69% for predicting no change", "least_change_taken_as_resolved": "17%"}}}, "atoms_in_the_cell": {"In": 20, "O": 55, "Zn": 25}, "density_g_per_cm3": 6.306, "youngs_modulus_gpa": 106.965, "mean_coordination": 4.822, "mean_bond_length_angstrom": 2.074, "formation_energy_ev_per_atom": -1.65, "static_dielectric_constant": 15.247, "refractive_index": 2.216, "bulk_modulus_gpa": 114.284, "shear_modulus_gpa": 39.793, "electronic_dielectric_constant": 4.527, "hse06_gap_between_levels_at_gamma_ev": 2.107, "failures": [], "structure_from_the_learned_potential": {"cubic_cell_side_angstrom": 10.856, "positions_angstrom": {"In": [[5.876, 8.816, 7.79], [2.619, 4.789, 10.125], [6.651, 3.249, 5.024], [7.838, 0.306, 10.406], [10.487, 5.403, 8.863], [3.537, 8.147, 4.855], [2.706, 1.201, 4.407], [0.612, 4.011, 2.167], [10.235, 3.278, 5.439], [2.531, 9.886, 1.772], [10.338, 2.321, 10.139], [7.484, 4.4, 8.04], [8.462, 7.667, 9.927], [5.687, 6.334, 10.641], [0.907, 6.496, 6.212], [0.126, 9.196, 4.378], [3.987, 5.796, 7.345], [5.297, 2.72, 9.968], [9.418, 6.157, 3.648], [10.406, 10.705, 7.788]], "O": [[0.22, 4.515, 6.931], [7.899, 7.69, 3.124], [5.95, 1.01, 0.298], [9.652, 2.105, 3.799], [1.64, 8.485, 5.72], [6.211, 10.266, 3.18], [9.487, 10.255, 3.137], [1.544, 2.485, 5.656], [8.006, 9.299, 0.492], [5.875, 5.028, 6.617], [1.29, 6.678, 8.272], [2.97, 0.213, 0.127], [1.779, 8.491, 0.222], [5.334, 7.401, 4.03], [8.97, 1.042, 8.806], [2.521, 3.308, 3.123], [6.259, 2.624, 8.067], [10.009, 7.332, 5.383], [5.064, 5.596, 1.783], [3.868, 6.327, 9.545], [4.663, 2.253, 5.324], [9.046, 3.912, 9.568], [3.266, 3.979, 8.054], [2.748, 8.193, 2.929], [10.358, 6.902, 10.478], [6.58, 10.571, 8.703], [8.328, 3.299, 6.331], [0.753, 2.126, 1.187], [0.213, 4.82, 4.138], [9.392, 4.48, 1.917], [6.437, 4.454, 10.051], [7.584, 6.443, 0.74], [4.299, 7.777, 6.784], [3.728, 10.343, 5.478], [6.56, 7.469, 9.141], [6.645, 2.642, 2.997], [4.896, 8.271, 0.729], [10.081, 10.527, 5.803], [8.692, 6.179, 8.062], [9.561, 8.835, 8.474], [3.753, 0.816, 2.604], [0.717, 1.562, 8.553], [9.017, 1.541, 0.824], [2.807, 5.814, 5.514], [1.292, 10.761, 3.306], [1.363, 9.825, 8.393], [7.496, 5.212, 4.223], [10.635, 7.676, 2.658], [1.925, 5.416, 1.253], [3.918, 1.453, 8.788], [4.05, 9.393, 8.784], [0.854, 3.937, 9.727], [3.731, 3.339, 0.372], [7.145, 0.844, 5.615], [7.128, 8.236, 6.135]], "Zn": [[3.72, 4.356, 2.112], [7.408, 1.147, 7.52], [0.854, 7.069, 1.18], [4.409, 2.467, 7.215], [9.111, 8.747, 2.01], [4.795, 10.83, 9.826], [8.89, 7.802, 6.914], [5.417, 0.311, 5.051], [6.434, 6.443, 5.443], [5.645, 1.165, 2.31], [2.815, 9.399, 7.186], [2.223, 0.531, 9.236], [8.313, 4.735, 0.273], [1.499, 3.138, 7.681], [8.736, 0.465, 4.618], [4.219, 7.238, 2.281], [0.634, 8.234, 9.326], [6.325, 9.218, 1.554], [2.726, 1.848, 1.185], [6.859, 8.83, 4.296], [3.408, 8.201, 10.118], [2.229, 4.161, 4.833], [10.559, 0.898, 2.401], [8.431, 2.764, 2.338], [6.775, 6.116, 2.616]]}}, "structure_relaxed_by_dft": {"cubic_cell_side_angstrom": 10.82, "positions_angstrom": {"In": [[5.85, 8.809, 7.755], [2.607, 4.776, 10.111], [6.624, 3.253, 5.021], [7.806, 0.312, 10.372], [10.456, 5.383, 8.834], [3.521, 8.091, 4.839], [2.695, 1.195, 4.383], [0.614, 3.983, 2.189], [10.216, 3.252, 5.435], [2.561, 9.837, 1.772], [10.305, 2.319, 10.121], [7.46, 4.392, 8.011], [8.43, 7.644, 9.884], [5.662, 6.323, 10.608], [0.902, 6.461, 6.181], [0.123, 9.165, 4.358], [3.978, 5.781, 7.342], [5.261, 2.72, 9.905], [9.382, 6.136, 3.636], [10.371, 10.68, 7.758]], "O": [[0.233, 4.492, 6.922], [7.872, 7.674, 3.108], [5.932, 1.034, 0.29], [9.632, 2.112, 3.777], [1.629, 8.449, 5.699], [6.212, 10.258, 3.172], [9.442, 10.218, 3.122], [1.525, 2.446, 5.651], [7.981, 9.27, 0.476], [5.853, 5.006, 6.589], [1.305, 6.649, 8.242], [2.978, 0.19, 0.12], [1.75, 8.479, 0.229], [5.319, 7.385, 4.002], [8.949, 1.05, 8.786], [2.515, 3.263, 3.136], [6.233, 2.621, 8.017], [9.973, 7.307, 5.362], [5.052, 5.555, 1.773], [3.844, 6.317, 9.528], [4.623, 2.266, 5.272], [9.009, 3.897, 9.534], [3.275, 3.963, 8.052], [2.71, 8.137, 2.924], [10.32, 6.868, 10.445], [6.567, 10.545, 8.672], [8.315, 3.286, 6.318], [0.753, 2.112, 1.18], [0.221, 4.811, 4.144], [9.367, 4.479, 1.921], [6.404, 4.449, 10.008], [7.553, 6.441, 0.735], [4.306, 7.742, 6.755], [3.712, 10.298, 5.458], [6.524, 7.453, 9.101], [6.599, 2.673, 2.987], [4.858, 8.261, 0.747], [10.03, 10.493, 5.776], [8.664, 6.169, 8.031], [9.53, 8.824, 8.457], [3.753, 0.78, 2.597], [0.711, 1.556, 8.533], [8.979, 1.538, 0.831], [2.816, 5.795, 5.501], [1.293, 10.714, 3.29], [1.352, 9.789, 8.354], [7.476, 5.198, 4.223], [10.603, 7.648, 2.659], [1.934, 5.384, 1.276], [3.897, 1.441, 8.741], [4.034, 9.368, 8.748], [0.846, 3.926, 9.72], [3.718, 3.316, 0.373], [7.105, 0.877, 5.579], [7.11, 8.238, 6.117]], "Zn": [[3.732, 4.296, 2.124], [7.402, 1.156, 7.485], [0.853, 7.033, 1.181], [4.392, 2.437, 7.164], [9.092, 8.714, 1.977], [4.78, 10.79, 9.805], [8.869, 7.797, 6.886], [5.392, 0.308, 5.0], [6.416, 6.438, 5.432], [5.632, 1.182, 2.281], [2.805, 9.389, 7.147], [2.216, 0.521, 9.206], [8.292, 4.733, 0.276], [1.516, 3.119, 7.672], [8.688, 0.472, 4.581], [4.176, 7.179, 2.269], [0.63, 8.208, 9.295], [6.319, 9.17, 1.566], [2.721, 1.823, 1.171], [6.858, 8.823, 4.288], [3.378, 8.185, 10.08], [2.25, 4.128, 4.851], [10.524, 0.881, 2.383], [8.389, 2.761, 2.333], [6.74, 6.099, 2.619]]}}, "run_times": ["r²SCAN response to a field in our DFT code, 4 runs (98 to 100 atoms): 26 to 33 s each on one H100."]}